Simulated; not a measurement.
{"formula": "C10H8Cl2Cu2N2", "space_group": "P-1", "property": "electric field gradients and quadrupole couplings", "method": {"name": "r²SCAN+rVV10", "program": "dft", "known_error": "In our tests on 74 crystals, 83 quadrupole couplings of various elements lay typically 10% from the measured ones, and within 25% four times in five, though small ones can be far off."}, "notes": ["The gradients are for atoms at rest. Vzz is the tensor's principal value of largest size. A coupling is the size of eQVzz/h, for the isotope's tabulated quadrupole moment Q (Stone, IAEA, INDC(NDS)-0833, 2021). A site's number counts its element's sites in the structure's order.", "Our tests had no ²H, and no ¹⁴N in a molecule. Where water or a CH₃, NH₃ or NH₄ group turns, a measured coupling is an average, and can be far smaller.", "The remaining notes are on the crystal's structure and ground state.", "r²SCAN binds monovalent Cu in halides too weakly against divalent Cu and the metal, by 0.3 to 0.5 eV for each Cu atom in our tests against measurement. So it makes the real CuCl, CuBr and CuI unstable, and halides with less Cu too stable.", "r²SCAN+rVV10 puts Cu's and Ag's filled d levels too high, so such a compound's gap is typically 0.6 to 1.1 eV too narrow, and can close."], "caution": "Some of these results are doubtful; see the notes after them.", "values": {"sites": {"N1": {"Vzz_1e21_V_per_m2": -6.16, "asymmetry": 0.06, "isotope": "14N", "quadrupole_coupling_size_MHz": 3.04, "highest_NQR_line_MHz": 2.33}, "N2": {"Vzz_1e21_V_per_m2": -7.41, "asymmetry": 0.14, "isotope": "14N", "quadrupole_coupling_size_MHz": 3.66, "highest_NQR_line_MHz": 2.88}, "H1": {"Vzz_1e21_V_per_m2": 2.73, "asymmetry": 0.09, "isotope": "2H", "quadrupole_coupling_size_MHz": 0.188, "highest_NQR_line_MHz": 0.145}, "H2": {"Vzz_1e21_V_per_m2": 2.88, "asymmetry": 0.05, "isotope": "2H", "quadrupole_coupling_size_MHz": 0.199, "highest_NQR_line_MHz": 0.151}, "H3": {"Vzz_1e21_V_per_m2": 2.85, "asymmetry": 0.03, "isotope": "2H", "quadrupole_coupling_size_MHz": 0.197, "highest_NQR_line_MHz": 0.149}, "H4": {"Vzz_1e21_V_per_m2": 2.82, "asymmetry": 0.07, "isotope": "2H", "quadrupole_coupling_size_MHz": 0.195, "highest_NQR_line_MHz": 0.15}, "H5": {"Vzz_1e21_V_per_m2": 2.82, "asymmetry": 0.07, "isotope": "2H", "quadrupole_coupling_size_MHz": 0.195, "highest_NQR_line_MHz": 0.15}, "H6": {"Vzz_1e21_V_per_m2": 2.79, "asymmetry": 0.04, "isotope": "2H", "quadrupole_coupling_size_MHz": 0.193, "highest_NQR_line_MHz": 0.147}, "H7": {"Vzz_1e21_V_per_m2": 2.8, "asymmetry": 0.08, "isotope": "2H", "quadrupole_coupling_size_MHz": 0.193, "highest_NQR_line_MHz": 0.149}, "H8": {"Vzz_1e21_V_per_m2": 2.82, "asymmetry": 0.05, "isotope": "2H", "quadrupole_coupling_size_MHz": 0.195, "highest_NQR_line_MHz": 0.149}, "Cu1": {"Vzz_1e21_V_per_m2": 4.08, "asymmetry": 0.55, "Vzz_axis": "at 87° to its shortest bond (to N)", "isotope": "63Cu", "quadrupole_coupling_size_MHz": 21.7, "highest_NQR_line_MHz": 11.4}, "Cu2": {"Vzz_1e21_V_per_m2": -6.11, "asymmetry": 0.57, "Vzz_axis": "towards a neighbouring Cl", "isotope": "63Cu", "quadrupole_coupling_size_MHz": 32.5, "highest_NQR_line_MHz": 17.1}, "C1": {"Vzz_1e21_V_per_m2": 3.02, "asymmetry": 0.08}, "C2": {"Vzz_1e21_V_per_m2": 3.1, "asymmetry": 0.93}, "C3": {"Vzz_1e21_V_per_m2": 3.92, "asymmetry": 0.01}, "C4": {"Vzz_1e21_V_per_m2": 3.15, "asymmetry": 0.17}, "C5": {"Vzz_1e21_V_per_m2": -2.26, "asymmetry": 0.98}, "C6": {"Vzz_1e21_V_per_m2": 2.24, "asymmetry": 0.87}, "C7": {"Vzz_1e21_V_per_m2": 2.94, "asymmetry": 0.77}, "C8": {"Vzz_1e21_V_per_m2": 3.14, "asymmetry": 0.15}, "C9": {"Vzz_1e21_V_per_m2": 3.75, "asymmetry": 0.03}, "C10": {"Vzz_1e21_V_per_m2": 3.19, "asymmetry": 0.04}, "Cl1": {"Vzz_1e21_V_per_m2": 10.9, "asymmetry": 0.79, "isotope": "35Cl", "quadrupole_coupling_size_MHz": 21.6, "highest_NQR_line_MHz": 11.9}, "Cl2": {"Vzz_1e21_V_per_m2": 11.1, "asymmetry": 0.61, "isotope": "35Cl", "quadrupole_coupling_size_MHz": 21.9, "highest_NQR_line_MHz": 11.6}}}, "structure": {"cell": {"a": 7.154, "b": 9.301, "c": 9.389, "alpha": 62.84, "beta": 73.41, "gamma": 85.67}, "sites": [["N", "2i", 0.114, 0.4175, 0.2082], ["N", "2i", 0.2884, 0.7089, 0.9968], ["H", "2i", 0.0523, 0.7402, 0.5567], ["H", "2i", 0.0673, 0.9659, 0.6275], ["H", "2i", 0.1026, 0.077, 0.0829], ["H", "2i", 0.2826, 0.3396, 0.8777], ["H", "2i", 0.3556, 0.9379, 0.9569], ["H", "2i", 0.3999, 0.172, 0.4544], ["H", "2i", 0.4349, 0.5561, 0.7217], ["H", "2i", 0.4399, 0.973, 0.3349], ["Cu", "2i", 0.134, 0.6101, 0.2419], ["Cu", "2i", 0.1799, 0.4584, 0.5274], ["C", "2i", 0.0126, 0.1479, 0.2794], ["C", "2i", 0.0198, 0.2733, 0.3191], ["C", "2i", 0.1075, 0.1718, 0.1186], ["C", "2i", 0.2072, 0.3196, 0.0034], ["C", "2i", 0.2077, 0.441, 0.0509], ["C", "2i", 0.3081, 0.6019, 0.9345], ["C", "2i", 0.3762, 0.8569, 0.9002], ["C", "2i", 0.4182, 0.6427, 0.7711], ["C", "2i", 0.4893, 0.2036, 0.3282], ["C", "2i", 0.4894, 0.9061, 0.7368], ["Cl", "2i", 0.1076, 0.2136, 0.7182], ["Cl", "2i", 0.3611, 0.6752, 0.3534]], "relaxed_in": "r²SCAN+rVV10", "starting_structure": "a measured one from the Crystallography Open Database"}, "ground_state": {"method": "r²SCAN+rVV10", "program": "dft", "energy_above_hull_meV_per_atom": 243, "magnetic_order": "none"}, "notes_on_the_results": {"notes": ["By Löwdin's projections, Cu1's d orbitals hold 9.73 electrons, and dxy + dx²−y² − (dxz + dyz)/2 − dz² is −0.06, with z along the axis of Vzz; Cu2's d orbitals hold 9.78 electrons, and dxy + dx²−y² − (dxz + dyz)/2 − dz² is +0.16, with z along the axis of Vzz. These counts move charge from anions to cations, so they compare only between sites with like neighbours, and to about 0.03 electron. A positive imbalance makes Vzz more positive, but uneven p orbitals, which aren't counted, often outweigh it.", "Where the asymmetry is near 1, Vzz's sign and axis say little.", "The remaining notes are on the crystal's structure and ground state.", "Its volume ends 7% smaller than in the measured structure from which it began. The calculation leaves out thermal and zero-point expansion."]}, "run_times": {"this_property": ["r²SCAN+rVV10 single point with electric field gradients (48 atoms, 80 k-points): 27 s on 16 vCPUs (AMD EPYC).", "r²SCAN+rVV10 single point (48 atoms, 80 k-points): 64 s on 16 vCPUs (Intel Xeon).", "Together these used 24 vCPU-minutes."]}}